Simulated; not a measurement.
{"formula": "Lu2Cu2O5", "space_group": "Pna2_1", "property": "lattice thermal conductivity", "of": {"temperature_K": 300}, "method": {"name": "the phonons' Boltzmann equation with three-phonon, four-phonon and isotope scattering but none by spins, and wave-like tunnelling between branches, on forces from r²SCAN", "program": "The DFT code, phono3py 4.13 and FourPhonon 1.3, with our own scripts for the force constants", "known_error": "Our test against measurement left out runs that failed such a check."}, "notes": ["The forces are those of the antiferromagnetic state that was calculated, at 0 K. Heat that the spins carry is left out, and so is their scattering of phonons. That scattering would lower the lattice's part, above all where the spins are disordered. In our test at 300 K, MnF₂, MnO and MnTe, and NiO and Fe₂O₃ with a U, came out at 0.7 to 1.4 times their measured conductivities, but Cr₂O₃ at 3.4 times.", "An element's sites are numbered in the order in which the structure lists them.", "Wavevectors q are in the reciprocal axes of the conventional cell.", "The remaining notes are on the crystal's structure and ground state.", "r²SCAN can choose the wrong magnetic order, or give one to a crystal that really has none."], "caution": "Some of these results are doubtful; see the notes after them.", "structure": {"cell": {"a": 10.689, "b": 3.404, "c": 12.34}, "sites": [["Lu", "4a", 0.0423, 0.2174, 0], ["Lu", "4a", 0.208, 0.2168, 0.3288], ["Cu", "4a", 0.0112, 0.3436, 0.7173], ["Cu", "4a", 0.2382, 0.1516, 0.612], ["O", "4a", 0.0712, 0.2806, 0.5665], ["O", "4a", 0.076, 0.724, 0.3572], ["O", "4a", 0.1248, 0.3255, 0.1645], ["O", "4a", 0.1782, 0.2139, 0.7633], ["O", "4a", 0.1743, 0.7193, 0.9723]], "relaxed_in": "r²SCAN", "starting_structure": "a measured one from the Crystallography Open Database"}, "values": {"conductivity_W_per_m_K": null}, "ground_state": {"method": "r²SCAN", "program": "dft", "energy_above_hull_meV_per_atom": 33, "magnetic_order": "antiferromagnetic"}, "notes_on_the_results": {"notes": ["The conductivity isn't settled, since the mesh of phonons is too coarse for it.", "The solution itself came to 8.88 W/(m K), as a mean over directions. That and the figures below may be far off, and count as no values. The force constants were fitted to the forces in 70 randomly displaced supercells, with Born charges found by perturbation theory with PBEsol+U, on the crystal as relaxed in that, with a U of 7 eV on Cu.", "By direction, the solution came to 6.11 W/(m K) along a, 12.3 along b and 8.18 along c.", "The heat capacity is 2.69 MJ/(m³ K). In displacements as large as classical thermal motion's, the cubic forces are 18% of the harmonic ones. The strongest bonds set that figure, which says little of a loosely held atom. Over all the modes, most of which carry little heat, the phonons' widths are on average 1.5% of their frequencies. Four-phonon collisions make 4% of the scattering of those that carry the heat.", "Half of the heat is carried by phonons below 46 cm⁻¹, and nine tenths below 116, in a spectrum that reaches 640 and whose widest gap runs from 258 to 291. Half is carried by free paths of over 110 nm, in modes that hold 0.51% of the heat capacity. Half is carried by phonons that are faster than 2.3 km/s, and half by those that live longer than 38 ps. These medians follow whichever modes still carry the heat, so more scattering can raise them. Those figures are of the mean over directions. In the worst one, half of the heat is carried by modes that hold 0.25% of the heat capacity, and the carriers' velocities have a median component that way of 1.7 km/s, and their lifetimes a median of 38 ps. In the best, those are 0.43%, 1.9 km/s and 36 ps.", "By frequency, in steps of 20 cm⁻¹ from zero, the shares of the heat are 8, 35, 25, 10, 8, 4, 3 and 2%, with 5% above 160. By branch, counted from the lowest at each wavevector, the first 6 carry 24, 25, 10, 6, 5 and 2%, and the other 102 together 27%.", "These are the 8 modes with the largest shares of the heat on this mesh of 117 wavevectors, each with its number of equivalent wavevectors, its frequency, speed and lifetime, and their joint share: branch 2 at q = (0, 1/13, 0), ×2, 20 cm⁻¹, 2.5 km/s, 350 ps, 5.8%; branch 3 at q = (0, 1/13, 0), ×2, 38 cm⁻¹, 4.9 km/s, 90 ps, 5.6%; branch 1 at q = (0, 0, 1/3), ×2, 23 cm⁻¹, 2.4 km/s, 220 ps, 4.8%; branch 2 at q = (1/3, 1/13, 1/3), ×8, 43 cm⁻¹, 2.8 km/s, 52 ps, 4.5%; branch 5 at q = (0, 1/13, 1/3), ×4, 59 cm⁻¹, 3.9 km/s, 38 ps, 3.3%; branch 1 at q = (1/3, 1/13, 0), ×4, 36 cm⁻¹, 2.7 km/s, 61 ps, 3.0%; branch 4 at q = (0, 0, 1/3), ×2, 48 cm⁻¹, 4.7 km/s, 35 ps, 2.8%; branch 2 at q = (0, 0, 1/3), ×2, 27 cm⁻¹, 3.0 km/s, 83 ps, 2.6%. The modes nearest Γ also stand for the longer waves that the mesh misses, so their shares, and those of the lowest frequencies, depend on the mesh.", "It would be 4% higher without four-phonon scattering, 1% higher with one isotope of each element, and the same by relaxation times. Tunnelling between modes gives 5% of it, or 0.42 W/(m K), which is left out of the shares of the heat above. Our own correction for the longest sound waves, which phono3py's mesh samples poorly, gives 18% of the conductivity. In grains of 100 nm, whose walls scatter every phonon, it is 4.59 W/(m K), or 52% as much. That includes 0.43 W/(m K) of tunnelling, which was calculated again with the walls' scattering added to the modes' widths. Of the heat in those grains, tunnelling aside, half is carried below 65 cm⁻¹ and nine tenths below 150, and the lowest three branches carry 38%. With tunnelling, the conductivity within such a grain is 3.39 W/(m K) along a, 6.49 along b and 3.89 along c. Tunnelling isn't calculated again for the mean values without four-phonon scattering and with one isotope of each element, but is held at 0.42 W/(m K).", "By the fitted force constants, the lowest optical mode at Γ is 56 cm⁻¹, moving the atoms mostly along b, with 84% of its kinetic energy on Lu (70% on Lu2 and 15% on Lu1); and the lowest mode of the waves that double the cell, at q = (1/2, 0, 0), is 33 cm⁻¹, moving the atoms mostly along b, with 68% of its kinetic energy on Lu (34% on Lu1 and 33% on Lu2), 19% on Cu and 14% on O. Under 40 cm⁻¹ the fit can be off by tens of cm⁻¹, and can hide a weak instability. A mode can be low because its atoms are heavy, so these shares needn't show which atom is held most loosely.", "A separate calculation of its harmonic spectrum, by frozen waves, found no imaginary mode at its own wavevectors.", "The remaining notes are on the crystal's structure and ground state.", "Without a U, the gap in r²SCAN of a compound with moments on an open d shell can be several times too narrow."]}, "run_times": {"this_property": ["Drawing of randomly displaced supercells: 3 s on 4 vCPUs (Intel Xeon).", "r²SCAN single point, 74 runs (spin-polarised): from 84 s (108 atoms, 2×2×2 k-mesh) to 8.0 min (180 atoms, 12 k-points) on 16 vCPUs (AMD EPYC), summing to 3.7 h.", "PBEsol+U single point, 2 runs (36 atoms, 24 k-points, spin-polarised): 64 to 89 s each on 4 vCPUs (AMD EPYC).", "PBEsol+U single point (36 atoms, 108 k-points, spin-polarised): 86 s on 16 vCPUs (AMD EPYC).", "PBEsol+U search for the lowest filling of the orbitals (36 atoms, 6 k-points, spin-polarised, light settings): 74 s on 4 vCPUs (AMD EPYC).", "PBEsol+U relaxation (36 atoms, 24 k-points, spin-polarised, 6 steps): 56 s on 16 vCPUs (AMD EPYC).", "PBEsol+U single point with band energies, 3 runs (36 atoms, 108 k-points, spin-polarised): from 99 s (bands at 31 k-points) to 3.3 min (bands at 58 k-points) on 16 vCPUs (AMD EPYC), summing to 6.8 min.", "PBEsol+U DFPT permittivity and Born charges with their ground state (36 atoms, 40 k-points, 160-point k-mesh for the field's response in a reduced basis, spin-polarised): 22 min on 32 vCPUs (AMD EPYC).", "phono3py and FourPhonon, phonon Boltzmann transport with three-phonon scattering and randomly sampled four-phonon processes, after a fit of force constants to given forces (36 atoms, 117 three-phonon q-points): 20 min on 16 vCPUs (AMD EPYC).", "Together these used 79 vCPU-hours."]}}